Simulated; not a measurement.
{"formula": "YPdCuZn", "space_group": "R3m", "property": "electric field gradients and quadrupole couplings", "method": {"name": "r²SCAN", "program": "our DFT code", "known_error": "In our tests on 74 crystals, 83 quadrupole couplings of various elements lay typically 10% from the measured ones, and within 25% four times in five, though small ones can be far off."}, "notes": ["The gradients are for atoms at rest. Vzz is the tensor's principal value of largest size. A coupling is the size of eQVzz/h, for the isotope's tabulated quadrupole moment Q (Stone, IAEA, INDC(NDS)-0833, 2021).", "The gradient at Pd is what is left of large parts that cancel. In our repeats of gradients over 0.3 × 10²¹ V/m² that passed our other checks, our DFT code's and VASP's sizes differed by over a quarter at 3 of 36 sites of Pd and 12 of 55 of Pt."], "caution": "Some of these results are doubtful; see the notes after them.", "structure": {"cell": {"a": 4.296, "c": 13.568}, "sites": [["Y", "3a", 0, 0, 0], ["Pd", "3a", 0, 0, 0.2119], ["Cu", "3a", 0, 0, 0.7924], ["Zn", "3a", 0, 0, 0.4932]], "relaxed_in": "r²SCAN", "starting_structure": "a calculated one from the Alexandria database"}, "values": {"sites": {"Y": {"Vzz_1e21_V_per_m2": -5.34, "asymmetry": 0.0}, "Pd": {"Vzz_1e21_V_per_m2": 8.65, "asymmetry": 0.0, "isotope": "105Pd", "quadrupole_coupling_size_MHz": 138, "highest_NQR_line_MHz": 41.4}, "Cu": {"Vzz_1e21_V_per_m2": 5.7, "asymmetry": 0.0, "Vzz_axis": "along c (towards a neighbouring Y)", "isotope": "63Cu", "quadrupole_coupling_size_MHz": 30.3, "highest_NQR_line_MHz": 15.2}, "Zn": {"Vzz_1e21_V_per_m2": 7.15, "asymmetry": 0.0, "isotope": "67Zn", "quadrupole_coupling_size_MHz": 21.1, "highest_NQR_line_MHz": 6.32}}}, "ground_state": {"method": "r²SCAN", "program": "our DFT code", "energy_above_hull_meV_per_atom": 78, "magnetic_order": "none"}, "notes_on_the_results": {"notes": ["By Löwdin's projections, Cu's d orbitals hold 9.76 electrons, and dxy + dx²−y² − (dxz + dyz)/2 − dz² is −0.01, with z along the axis of Vzz. These counts move charge from anions to cations, so they compare only between sites with like neighbours, and to about 0.03 electron. A positive imbalance makes Vzz more positive, but uneven p orbitals, which aren't counted, often outweigh it.", "At Y, Pd and Zn, a coarser mesh of k-points may change the gradient by up to a quarter, or by 0.04 × 10²¹ V/m² where it is small."]}, "run_times": {"this_property": ["Our DFT code, r²SCAN single point with electric field gradients (4 atoms, 15,680 k-points): 67 s on 16 vCPUs (Intel Xeon).", "Our DFT code, r²SCAN single point with electric field gradients (4 atoms, 5,600 k-points): 89 s on 4 vCPUs (Intel Xeon).", "Our DFT code, r²SCAN single point (4 atoms, 3,125 k-points): 77 s on 4 vCPUs (Intel Xeon).", "Together these used 29 vCPU-minutes."]}}